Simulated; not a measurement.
{"material": "amorphous Zr₀.₆Ga₀.₄O₁.₁N₀.₄₇ on 4H-SiC", "family": "amorphous insulators on GaN and silicon carbide", "design": {"channel": "4H-SiC", "host": "Zr", "guest": "Ga", "share": 0.4, "nitrogen": 0.3}, "what": "one periodic stack of amorphous Zr₀.₆Ga₀.₄O₁.₁N₀.₄₇ and 4H-SiC(0001), with two interfaces", "formula": "Ga16Zr24C120H24N22O51Si120", "method": "Quenched from the melt with the learned potential PET-MAD, and partly relaxed in r²SCAN with the channel's inner planes held. The barriers use this stack's line-up, HSE06 edges for the channel, and dielectric-dependent PBE0 edges for the vibrating glass. The channel is two mirrored halves, whose backs are capped with hydrogen and face each other across a gap.", "check_against_measurements": {"summary": "Barriers for holes were compared with 18 photoemission values from three groups, mostly of simple oxides on GaN. A change of insulator within one group's values was 0.63 eV off, against 1.03 eV for predicting no change, but among the metal oxides alone it was hardly better than predicting no change. Barriers for electrons failed the same check (1.6 eV off, no better than no change), and oxynitrides, the interface's own dipole and the other properties are unchecked.", "properties": {"barrier for holes": {"bar": "missed, with an error in a change of 0.63 eV, where 0.5 was allowed and predicting no change gives 1.03", "least_change_taken_as_resolved": "0.65 eV"}}, "failed": {"barrier for electrons": "an error in a change of 1.63 eV, against a bar of 0.50 and 1.60 for predicting no change"}}, "known_limit": "Against 12 measured cases on GaN and SiC, ten of this method's conduction edges were within about 0.8 eV, as often high as low. MgO's was about 3 eV too low, and that of an oxide of Al and Ti 1.5 eV too high. So a change in the barrier for electrons between insulators was no better than predicting none.", "caveats": ["By our own rule, a cell is partly crystallised if its cations' strongest Bragg peak is over half a perfect crystal's. Glassy ones have 0.15 to 0.4 of it, and some lie between.", "The hybrid's gaps of these glasses can miss those of real films by about 2 eV either way. Silica's is 9.9 eV against a measured 8.9 (Afanas'ev and Stesmans, 2000), and MgO's barriers on GaN are 2.3 eV for holes and 0.1 for electrons, against a measured 1.2 and 2.8 (Supardan and colleagues, 2019)."], "quench_ps": 13.8, "partly_crystallised": false, "strongest_bragg_peak_of_the_cations": 0.235, "barriers_ev": {"electrons": -0.26, "holes": 1.188}, "r2scan_gap_at_one_k_point_ev": 2.621, "largest_force_left_ev_angstrom": 0.106, "structure_from_learned_potential": {"lattice_angstrom": [[9.228, 5.328, 0.0], [-9.228, 5.328, 0.0], [0.0, 0.0, 44.264]], "sites_fractional": [["Si", 0.0004, 0.4988, 0.6178], ["Si", 0.1639, 0.8319, 0.6204], ["Si", 0.9982, 0.0008, 0.6194], ["Si", 0.1615, 0.3324, 0.6195], ["Si", 0.3316, 0.6721, 0.6192], ["Si", 0.3311, 0.1702, 0.62], ["Si", 0.5025, 0.5063, 0.6214], ["Si", 0.6641, 0.8396, 0.6207], ["Si", 0.4973, 0.0043, 0.6193], ["Si", 0.6665, 0.3356, 0.6193], ["Si", 0.8321, 0.6712, 0.6187], ["Si", 0.8273, 0.1646, 0.6196], ["C", 0.165, 0.6672, 0.6048], ["C", 0.3296, 0.0023, 0.606], ["C", 0.1652, 0.1684, 0.6053], ["C", 0.3322, 0.5023, 0.6067], ["C", 0.4977, 0.8367, 0.6052], ["C", 0.4988, 0.3369, 0.6059], ["C", 0.6652, 0.6714, 0.6056], ["C", 0.832, 0.0012, 0.6054], ["C", 0.6646, 0.1685, 0.6048], ["C", 0.834, 0.5032, 0.6051], ["C", 0.9997, 0.8355, 0.6053], ["C", 0.9962, 0.331, 0.6048], ["Si", 0.1665, 0.6669, 0.5621], ["Si", 0.3325, 0.0006, 0.5628], ["Si", 0.1665, 0.167, 0.5624], ["Si", 0.3334, 0.5004, 0.563], ["Si", 0.4997, 0.8338, 0.5625], ["Si", 0.4995, 0.334, 0.5628], ["Si", 0.666, 0.6674, 0.5627], ["Si", 0.8329, 0.9999, 0.5626], ["Si", 0.6663, 0.1668, 0.5623], ["Si", 0.8334, 0.5006, 0.5623], ["Si", 0.0, 0.8338, 0.5625], ["Si", 0.9992, 0.3325, 0.5621], ["C", 0.1667, 0.5, 0.5481], ["C", 0.3333, 0.8333, 0.5481], ["C", 0.1667, 1.0, 0.5481], ["C", 0.3333, 0.3333, 0.5481], ["C", 0.5, 0.6667, 0.5481], ["C", 0.5, 0.1667, 0.5481], ["C", 0.6667, 0.5, 0.5481], ["C", 0.8333, 0.8333, 0.5481], ["C", 0.6667, 1.0, 0.5481], ["C", 0.8333, 0.3333, 0.5481], ["C", 0.0, 0.6667, 0.5481], ["C", 0.0, 0.1667, 0.5481], ["Si", 0.1667, 0.5, 0.5053], ["Si", 0.3333, 0.8333, 0.5053], ["Si", 0.1667, 1.0, 0.5053], ["Si", 0.3333, 0.3333, 0.5053], ["Si", 0.5, 0.6667, 0.5053], ["Si", 0.5, 0.1667, 0.5053], ["Si", 0.6667, 0.5, 0.5053], ["Si", 0.8333, 0.8333, 0.5053], ["Si", 0.6667, 1.0, 0.5053], ["Si", 0.8333, 0.3333, 0.5053], ["Si", 0.0, 0.6667, 0.5053], ["Si", 0.0, 0.1667, 0.5053], ["C", 0.1667, 0.6667, 0.4911], ["C", 0.3333, 0.0, 0.4911], ["C", 0.1667, 0.1667, 0.4911], ["C", 0.3333, 0.5, 0.4911], ["C", 0.5, 0.8333, 0.4911], ["C", 0.5, 0.3333, 0.4911], ["C", 0.6667, 0.6667, 0.4911], ["C", 0.8333, 0.0, 0.4911], ["C", 0.6667, 0.1667, 0.4911], ["C", 0.8333, 0.5, 0.4911], ["C", 0.0, 0.8333, 0.4911], ["C", 0.0, 0.3333, 0.4911], ["Si", 0.1667, 0.6667, 0.4484], ["Si", 0.3333, 0.0, 0.4484], ["Si", 0.1667, 0.1667, 0.4484], ["Si", 0.3333, 0.5, 0.4484], ["Si", 0.5, 0.8333, 0.4484], ["Si", 0.5, 0.3333, 0.4484], ["Si", 0.6667, 0.6667, 0.4484], ["Si", 0.8333, 0.0, 0.4484], ["Si", 0.6667, 0.1667, 0.4484], ["Si", 0.8333, 0.5, 0.4484], ["Si", 0.0, 0.8333, 0.4484], ["Si", 0.0, 0.3333, 0.4484], ["C", 1.0, 0.5, 0.4344], ["C", 0.1667, 0.8333, 0.4344], ["C", 0.0, 0.0, 0.4344], ["C", 0.1667, 0.3333, 0.4344], ["C", 0.3333, 0.6667, 0.4344], ["C", 0.3333, 0.1667, 0.4344], ["C", 0.5, 0.5, 0.4344], ["C", 0.6667, 0.8333, 0.4344], ["C", 0.5, 1.0, 0.4344], ["C", 0.6667, 0.3333, 0.4344], ["C", 0.8333, 0.6667, 0.4344], ["C", 0.8333, 0.1667, 0.4344], ["Si", 1.0, 0.5, 0.3916], ["Si", 0.1667, 0.8333, 0.3916], ["Si", 0.0, 0.0, 0.3916], ["Si", 0.1667, 0.3333, 0.3916], ["Si", 0.3333, 0.6667, 0.3916], ["Si", 0.3333, 0.1667, 0.3916], ["Si", 0.5, 0.5, 0.3916], ["Si", 0.6667, 0.8333, 0.3916], ["Si", 0.5, 1.0, 0.3916], ["Si", 0.6667, 0.3333, 0.3916], ["Si", 0.8333, 0.6667, 0.3916], ["Si", 0.8333, 0.1667, 0.3916], ["C", 0.1667, 0.6667, 0.3773], ["C", 0.3333, 0.0, 0.3773], ["C", 0.1667, 0.1667, 0.3773], ["C", 0.3333, 0.5, 0.3773], ["C", 0.5, 0.8333, 0.3773], ["C", 0.5, 0.3333, 0.3773], ["C", 0.6667, 0.6667, 0.3773], ["C", 0.8333, 0.0, 0.3773], ["C", 0.6667, 0.1667, 0.3773], ["C", 0.8333, 0.5, 0.3773], ["C", 0.0, 0.8333, 0.3773], ["C", 0.0, 0.3333, 0.3773], ["H", 0.1667, 0.6667, 0.3532], ["H", 0.3333, 0.0, 0.3532], ["H", 0.1667, 0.1667, 0.3532], ["H", 0.3333, 0.5, 0.3532], ["H", 0.5, 0.8333, 0.3532], ["H", 0.5, 0.3333, 0.3532], ["H", 0.6667, 0.6667, 0.3532], ["H", 0.8333, 0.0, 0.3532], ["H", 0.6667, 0.1667, 0.3532], ["H", 0.8333, 0.5, 0.3532], ["H", 0.0, 0.8333, 0.3532], ["H", 0.0, 0.3333, 0.3532], ["Si", 0.9994, 0.5034, 0.9988], ["Si", 0.1683, 0.8351, 0.0], ["Si", 0.0025, 0.0023, 0.0003], ["Si", 0.1668, 0.3338, 0.9994], ["Si", 0.3327, 0.6695, 0.0005], ["Si", 0.3324, 0.1649, 0.0017], ["Si", 0.5034, 0.5045, 0.0009], ["Si", 0.6705, 0.8369, 0.9997], ["Si", 0.5033, 0.0046, 0.0002], ["Si", 0.6714, 0.3356, 0.9981], ["Si", 0.8335, 0.6672, 0.998], ["Si", 0.8359, 0.1674, 0.9987], ["C", 0.1664, 0.6675, 0.0146], ["C", 0.3355, 0.9999, 0.015], ["C", 0.167, 0.1687, 0.0147], ["C", 0.3344, 0.5023, 0.0136], ["C", 0.502, 0.8358, 0.0134], ["C", 0.5035, 0.3359, 0.0138], ["C", 0.6697, 0.6702, 0.0139], ["C", 0.8349, 0.0023, 0.0141], ["C", 0.6703, 0.1695, 0.0132], ["C", 0.8336, 0.5022, 0.0133], ["C", 0.9998, 0.8332, 0.0131], ["C", 1.0, 0.335, 0.0133], ["Si", 0.1663, 0.6665, 0.0569], ["Si", 0.3337, 0.9996, 0.0572], ["Si", 0.1664, 0.1672, 0.057], ["Si", 0.3332, 0.5002, 0.0567], ["Si", 0.5002, 0.8337, 0.0567], ["Si", 0.5012, 0.334, 0.0567], ["Si", 0.6677, 0.6674, 0.0567], ["Si", 0.8336, 0.0007, 0.0567], ["Si", 0.6675, 0.1676, 0.0565], ["Si", 0.8332, 0.5004, 0.0562], ["Si", 0.9996, 0.8328, 0.0564], ["Si", 0.9997, 0.3335, 0.0563], ["C", 0.1667, 0.5, 0.071], ["C", 0.3333, 0.8333, 0.071], ["C", 0.1667, 1.0, 0.071], ["C", 0.3333, 0.3333, 0.071], ["C", 0.5, 0.6667, 0.071], ["C", 0.5, 0.1667, 0.071], ["C", 0.6667, 0.5, 0.071], ["C", 0.8333, 0.8333, 0.071], ["C", 0.6667, 1.0, 0.071], ["C", 0.8333, 0.3333, 0.071], ["C", 0.0, 0.6667, 0.071], ["C", 0.0, 0.1667, 0.071], ["Si", 0.1667, 0.5, 0.1138], ["Si", 0.3333, 0.8333, 0.1138], ["Si", 0.1667, 1.0, 0.1138], ["Si", 0.3333, 0.3333, 0.1138], ["Si", 0.5, 0.6667, 0.1138], ["Si", 0.5, 0.1667, 0.1138], ["Si", 0.6667, 0.5, 0.1138], ["Si", 0.8333, 0.8333, 0.1138], ["Si", 0.6667, 1.0, 0.1138], ["Si", 0.8333, 0.3333, 0.1138], ["Si", 0.0, 0.6667, 0.1138], ["Si", 0.0, 0.1667, 0.1138], ["C", 0.1667, 0.6667, 0.128], ["C", 0.3333, 0.0, 0.128], ["C", 0.1667, 0.1667, 0.128], ["C", 0.3333, 0.5, 0.128], ["C", 0.5, 0.8333, 0.128], ["C", 0.5, 0.3333, 0.128], ["C", 0.6667, 0.6667, 0.128], ["C", 0.8333, 0.0, 0.128], ["C", 0.6667, 0.1667, 0.128], ["C", 0.8333, 0.5, 0.128], ["C", 0.0, 0.8333, 0.128], ["C", 0.0, 0.3333, 0.128], ["Si", 0.1667, 0.6667, 0.1707], ["Si", 0.3333, 0.0, 0.1707], ["Si", 0.1667, 0.1667, 0.1707], ["Si", 0.3333, 0.5, 0.1707], ["Si", 0.5, 0.8333, 0.1707], ["Si", 0.5, 0.3333, 0.1707], ["Si", 0.6667, 0.6667, 0.1707], ["Si", 0.8333, 0.0, 0.1707], ["Si", 0.6667, 0.1667, 0.1707], ["Si", 0.8333, 0.5, 0.1707], ["Si", 0.0, 0.8333, 0.1707], ["Si", 0.0, 0.3333, 0.1707], ["C", 1.0, 0.5, 0.1847], ["C", 0.1667, 0.8333, 0.1847], ["C", 0.0, 0.0, 0.1847], ["C", 0.1667, 0.3333, 0.1847], ["C", 0.3333, 0.6667, 0.1847], ["C", 0.3333, 0.1667, 0.1847], ["C", 0.5, 0.5, 0.1847], ["C", 0.6667, 0.8333, 0.1847], ["C", 0.5, 1.0, 0.1847], ["C", 0.6667, 0.3333, 0.1847], ["C", 0.8333, 0.6667, 0.1847], ["C", 0.8333, 0.1667, 0.1847], ["Si", 1.0, 0.5, 0.2275], ["Si", 0.1667, 0.8333, 0.2275], ["Si", 0.0, 0.0, 0.2275], ["Si", 0.1667, 0.3333, 0.2275], ["Si", 0.3333, 0.6667, 0.2275], ["Si", 0.3333, 0.1667, 0.2275], ["Si", 0.5, 0.5, 0.2275], ["Si", 0.6667, 0.8333, 0.2275], ["Si", 0.5, 1.0, 0.2275], ["Si", 0.6667, 0.3333, 0.2275], ["Si", 0.8333, 0.6667, 0.2275], ["Si", 0.8333, 0.1667, 0.2275], ["C", 0.1667, 0.6667, 0.2418], ["C", 0.3333, 0.0, 0.2418], ["C", 0.1667, 0.1667, 0.2418], ["C", 0.3333, 0.5, 0.2418], ["C", 0.5, 0.8333, 0.2418], ["C", 0.5, 0.3333, 0.2418], ["C", 0.6667, 0.6667, 0.2418], ["C", 0.8333, 0.0, 0.2418], ["C", 0.6667, 0.1667, 0.2418], ["C", 0.8333, 0.5, 0.2418], ["C", 0.0, 0.8333, 0.2418], ["C", 0.0, 0.3333, 0.2418], ["H", 0.1667, 0.6667, 0.2659], ["H", 0.3333, 0.0, 0.2659], ["H", 0.1667, 0.1667, 0.2659], ["H", 0.3333, 0.5, 0.2659], ["H", 0.5, 0.8333, 0.2659], ["H", 0.5, 0.3333, 0.2659], ["H", 0.6667, 0.6667, 0.2659], ["H", 0.8333, 0.0, 0.2659], ["H", 0.6667, 0.1667, 0.2659], ["H", 0.8333, 0.5, 0.2659], ["H", 0.0, 0.8333, 0.2659], ["H", 0.0, 0.3333, 0.2659], ["N", 0.9982, 0.5113, 0.9601], ["Zr", 0.4714, 0.1973, 0.8073], ["Zr", 0.9223, 0.2492, 0.87], ["O", 0.1644, 0.3415, 0.9623], ["Zr", 0.3454, 0.2546, 0.7512], ["O", 0.3242, 0.6753, 0.6572], ["Ga", 0.3326, 0.4384, 0.9051], ["N", 0.3186, 0.6964, 0.7771], ["O", 0.8176, 0.1593, 0.6567], ["O", 0.9358, 0.4109, 0.8418], ["N", 0.4689, 0.9881, 0.8281], ["O", 0.5276, 0.237, 0.7237], ["O", 0.0479, 0.1742, 0.8935], ["Ga", 0.9579, 0.2956, 0.6803], ["Zr", 0.9202, 0.0609, 0.9293], ["O", 0.8425, 0.856, 0.9094], ["N", 0.6701, 0.3443, 0.6578], ["N", 0.3662, 0.8593, 0.9045], ["Ga", 0.1515, 0.4946, 0.9447], ["N", 0.8296, 0.115, 0.8327], ["O", 0.818, 0.4839, 0.7596], ["Zr", 0.8858, 0.68, 0.7423], ["N", 0.9812, 0.6671, 0.8867], ["Ga", 0.3364, 0.6836, 0.8909], ["N", 0.9458, 0.0037, 0.7821], ["N", 0.2091, 0.5568, 0.7141], ["O", 0.7031, 0.533, 0.7077], ["O", 0.8281, 0.6717, 0.656], ["O", 0.5115, 0.3675, 0.7787], ["Zr", 0.06, 0.2189, 0.7974], ["O", 0.9806, 0.3458, 0.7745], ["O", 0.5289, 0.1662, 0.897], ["Ga", 0.3854, 0.7955, 0.8134], ["O", 0.7384, 0.7048, 0.7707], ["N", 0.3804, 0.4024, 0.8658], ["O", 0.3304, 0.0552, 0.772], ["O", 0.1589, 0.8167, 0.6567], ["Zr", 0.8494, 0.4026, 0.7975], ["O", 0.1626, 0.8533, 0.8358], ["Ga", 0.6952, 0.2367, 0.739], ["O", 0.3282, 0.183, 0.6582], ["N", 0.2359, 0.1731, 0.8071], ["Ga", 0.6575, 0.0648, 0.8103], ["O", 0.8272, 0.3462, 0.9035], ["O", 0.6513, 0.8984, 0.7923], ["O", 0.1789, 0.8415, 0.9635], ["O", 0.0106, 0.6719, 0.7074], ["O", 0.8293, 0.154, 0.9607], ["O", 0.337, 0.3445, 0.7082], ["Zr", 0.961, 0.8414, 0.8744], ["O", 0.1709, 0.9991, 0.885], ["Zr", 0.1397, 0.144, 0.6868], ["Zr", 0.8497, 0.511, 0.6809], ["Zr", 0.6824, 0.711, 0.6866], ["N", 0.6603, 0.8515, 0.6594], ["Zr", 0.0563, 0.6293, 0.8476], ["O", 0.6377, 0.3942, 0.8328], ["O", 0.5063, 0.0042, 0.9623], ["N", 0.1474, 0.3275, 0.6593], ["O", 0.8211, 0.6574, 0.9602], ["O", 0.3232, 0.6736, 0.9628], ["O", 0.5141, 0.5074, 0.9631], ["O", 0.3955, 0.1737, 0.852], ["Ga", 0.2543, 0.9358, 0.737], ["O", 0.2047, 0.0691, 0.722], ["O", 0.003, 0.0117, 0.9637], ["N", 0.5526, 0.7536, 0.7184], ["Zr", 0.6641, 0.5836, 0.8088], ["Ga", 0.3668, 0.7246, 0.7358], ["Zr", 0.3156, 0.5003, 0.6809], ["Ga", 0.8207, 0.9365, 0.8194], ["Zr", 0.5487, 0.3592, 0.8776], ["O", 0.0248, 0.2217, 0.7125], ["O", 0.0147, 0.9972, 0.8399], ["Ga", 0.3519, 0.5415, 0.7804], ["O", 0.9172, 0.6134, 0.8134], ["N", 0.2275, 0.3598, 0.7641], ["Ga", 0.3237, 0.5059, 0.8414], ["O", 0.8534, 0.3483, 0.7096], ["O", 0.0018, 0.4872, 0.6558], ["Zr", 0.3497, 0.9743, 0.8699], ["O", 0.4895, 0.649, 0.9067], ["O", 0.7724, 0.0854, 0.9026], ["N", 0.6617, 0.2096, 0.7839], ["N", 0.5081, 0.5181, 0.6612], ["Zr", 0.8721, 0.5307, 0.9268], ["O", 0.3338, 0.1632, 0.9655], ["O", 0.7761, 0.7594, 0.8389], ["Zr", 0.6676, 0.165, 0.9282], ["Zr", 0.74, 0.8953, 0.7504], ["Zr", 0.5139, 0.3333, 0.6846], ["Ga", 0.4882, 0.321, 0.9499], ["Zr", 0.1108, 0.9525, 0.7988], ["O", 0.1233, 0.3183, 0.8401], ["Zr", 0.2048, 0.1811, 0.8578], ["O", 0.0086, 0.0066, 0.6565], ["O", 0.4002, 0.3159, 0.9149], ["O", 0.6777, 0.834, 0.9624], ["Zr", 0.6589, 0.6839, 0.9319], ["O", 0.6936, 0.0541, 0.7279], ["O", 0.4988, 0.0093, 0.656], ["Ga", 0.0972, 0.3908, 0.7385], ["O", 0.0831, 0.8239, 0.7607], ["N", 0.669, 0.3308, 0.958], ["N", 0.3482, 0.8668, 0.7128], ["N", 0.2861, 0.6626, 0.8474], ["Ga", 0.1936, 0.7208, 0.6874], ["N", 0.4721, 0.5712, 0.8122], ["O", 0.6828, 0.5271, 0.9067], ["Ga", 0.3333, 0.8493, 0.945], ["N", 0.1897, 0.493, 0.904], ["O", 0.8453, 0.8352, 0.7191], ["Zr", 0.5724, 0.9422, 0.6896]]}, "structure_after_r2scan": {"lattice_angstrom": [[9.228, 5.328, 0.0], [-9.228, 5.328, 0.0], [0.0, 0.0, 44.264]], "sites_fractional": [["Si", 0.0005, 0.4975, 0.6177], ["Si", 0.1641, 0.8306, 0.6201], ["Si", 0.9979, 0.9985, 0.6191], ["Si", 0.1604, 0.3295, 0.6196], ["Si", 0.331, 0.6696, 0.6193], ["Si", 0.3307, 0.1673, 0.6196], ["Si", 0.502, 0.5034, 0.6213], ["Si", 0.664, 0.8367, 0.6204], ["Si", 0.4973, 0.0016, 0.6191], ["Si", 0.6659, 0.3328, 0.619], ["Si", 0.8327, 0.6685, 0.6187], ["Si", 0.8273, 0.1627, 0.6192], ["C", 0.1653, 0.6658, 0.6046], ["C", 0.3301, 0.0004, 0.6058], ["C", 0.1648, 0.1662, 0.6052], ["C", 0.3315, 0.5001, 0.6068], ["C", 0.4972, 0.8342, 0.6052], ["C", 0.4983, 0.3346, 0.6058], ["C", 0.6655, 0.6689, 0.6057], ["C", 0.8318, 0.9994, 0.6052], ["C", 0.6642, 0.1661, 0.6046], ["C", 0.8339, 0.5011, 0.605], ["C", 0.9995, 0.8335, 0.6052], ["C", 0.996, 0.3296, 0.6047], ["Si", 0.1666, 0.6666, 0.5621], ["Si", 0.3326, 0.0001, 0.5627], ["Si", 0.1664, 0.1666, 0.5624], ["Si", 0.3333, 0.4999, 0.563], ["Si", 0.4996, 0.8333, 0.5625], ["Si", 0.4995, 0.3336, 0.5627], ["Si", 0.6662, 0.667, 0.5627], ["Si", 0.8328, 0.9995, 0.5625], ["Si", 0.6662, 0.1664, 0.5623], ["Si", 0.8335, 0.5002, 0.5622], ["Si", 1.0, 0.8333, 0.5624], ["Si", 0.9992, 0.3322, 0.5621], ["C", 0.1667, 0.5, 0.5481], ["C", 0.3333, 0.8333, 0.5481], ["C", 0.1667, 1.0, 0.5481], ["C", 0.3333, 0.3333, 0.5481], ["C", 0.5, 0.6667, 0.5481], ["C", 0.5, 0.1667, 0.5481], ["C", 0.6667, 0.5, 0.5481], ["C", 0.8333, 0.8333, 0.5481], ["C", 0.6667, 1.0, 0.5481], ["C", 0.8333, 0.3333, 0.5481], ["C", 0.0, 0.6667, 0.5481], ["C", 0.0, 0.1667, 0.5481], ["Si", 0.1667, 0.5, 0.5053], ["Si", 0.3333, 0.8333, 0.5053], ["Si", 0.1667, 1.0, 0.5053], ["Si", 0.3333, 0.3333, 0.5053], ["Si", 0.5, 0.6667, 0.5053], ["Si", 0.5, 0.1667, 0.5053], ["Si", 0.6667, 0.5, 0.5053], ["Si", 0.8333, 0.8333, 0.5053], ["Si", 0.6667, 1.0, 0.5053], ["Si", 0.8333, 0.3333, 0.5053], ["Si", 0.0, 0.6667, 0.5053], ["Si", 0.0, 0.1667, 0.5053], ["C", 0.1667, 0.6667, 0.4911], ["C", 0.3333, 0.0, 0.4911], ["C", 0.1667, 0.1667, 0.4911], ["C", 0.3333, 0.5, 0.4911], ["C", 0.5, 0.8333, 0.4911], ["C", 0.5, 0.3333, 0.4911], ["C", 0.6667, 0.6667, 0.4911], ["C", 0.8333, 0.0, 0.4911], ["C", 0.6667, 0.1667, 0.4911], ["C", 0.8333, 0.5, 0.4911], ["C", 0.0, 0.8333, 0.4911], ["C", 0.0, 0.3333, 0.4911], ["Si", 0.1667, 0.6667, 0.4484], ["Si", 0.3333, 0.0, 0.4484], ["Si", 0.1667, 0.1667, 0.4484], ["Si", 0.3333, 0.5, 0.4484], ["Si", 0.5, 0.8333, 0.4484], ["Si", 0.5, 0.3333, 0.4484], ["Si", 0.6667, 0.6667, 0.4484], ["Si", 0.8333, 0.0, 0.4484], ["Si", 0.6667, 0.1667, 0.4484], ["Si", 0.8333, 0.5, 0.4484], ["Si", 0.0, 0.8333, 0.4484], ["Si", 0.0, 0.3333, 0.4484], ["C", 1.0, 0.5, 0.4344], ["C", 0.1667, 0.8333, 0.4344], ["C", 0.0, 0.0, 0.4344], ["C", 0.1667, 0.3333, 0.4344], ["C", 0.3333, 0.6667, 0.4344], ["C", 0.3333, 0.1667, 0.4344], ["C", 0.5, 0.5, 0.4344], ["C", 0.6667, 0.8333, 0.4344], ["C", 0.5, 1.0, 0.4344], ["C", 0.6667, 0.3333, 0.4344], ["C", 0.8333, 0.6667, 0.4344], ["C", 0.8333, 0.1667, 0.4344], ["Si", 1.0, 0.5, 0.3916], ["Si", 0.1667, 0.8333, 0.3916], ["Si", 0.0, 0.0, 0.3916], ["Si", 0.1667, 0.3333, 0.3916], ["Si", 0.3333, 0.6667, 0.3916], ["Si", 0.3333, 0.1667, 0.3916], ["Si", 0.5, 0.5, 0.3916], ["Si", 0.6667, 0.8333, 0.3916], ["Si", 0.5, 1.0, 0.3916], ["Si", 0.6667, 0.3333, 0.3916], ["Si", 0.8333, 0.6667, 0.3916], ["Si", 0.8333, 0.1667, 0.3916], ["C", 0.1667, 0.6667, 0.3773], ["C", 0.3333, 0.0, 0.3773], ["C", 0.1667, 0.1667, 0.3773], ["C", 0.3333, 0.5, 0.3773], ["C", 0.5, 0.8333, 0.3773], ["C", 0.5, 0.3333, 0.3773], ["C", 0.6667, 0.6667, 0.3773], ["C", 0.8333, 0.0, 0.3773], ["C", 0.6667, 0.1667, 0.3773], ["C", 0.8333, 0.5, 0.3773], ["C", 0.0, 0.8333, 0.3773], ["C", 0.0, 0.3333, 0.3773], ["H", 0.1667, 0.6667, 0.3532], ["H", 0.3333, 0.0, 0.3532], ["H", 0.1667, 0.1667, 0.3532], ["H", 0.3333, 0.5, 0.3532], ["H", 0.5, 0.8333, 0.3532], ["H", 0.5, 0.3333, 0.3532], ["H", 0.6667, 0.6667, 0.3532], ["H", 0.8333, 0.0, 0.3532], ["H", 0.6667, 0.1667, 0.3532], ["H", 0.8333, 0.5, 0.3532], ["H", 0.0, 0.8333, 0.3532], ["H", 0.0, 0.3333, 0.3532], ["Si", 0.0001, 0.5011, 0.999], ["Si", 0.1687, 0.833, 0.9999], ["Si", 0.0028, 0.0, 0.0006], ["Si", 0.1672, 0.3312, 0.9995], ["Si", 0.3327, 0.6665, 0.0006], ["Si", 0.3318, 0.1623, 0.0017], ["Si", 0.5025, 0.5011, 0.0008], ["Si", 0.6704, 0.8342, 0.9995], ["Si", 0.5028, 0.0018, 0.0002], ["Si", 0.6717, 0.3331, 0.998], ["Si", 0.8336, 0.6646, 0.9981], ["Si", 0.836, 0.1646, 0.9989], ["C", 0.1669, 0.6658, 0.0146], ["C", 0.3354, 0.998, 0.015], ["C", 0.1672, 0.1664, 0.0148], ["C", 0.3346, 0.4999, 0.0136], ["C", 0.5021, 0.8335, 0.0133], ["C", 0.5032, 0.3334, 0.0138], ["C", 0.6692, 0.6676, 0.0137], ["C", 0.8349, 0.9997, 0.014], ["C", 0.6703, 0.1671, 0.0131], ["C", 0.8338, 0.5, 0.0133], ["C", 0.0001, 0.8312, 0.0131], ["C", 0.0003, 0.3326, 0.0133], ["Si", 0.1663, 0.6663, 0.0568], ["Si", 0.3336, 0.9992, 0.0571], ["Si", 0.1664, 0.1668, 0.057], ["Si", 0.3332, 0.4998, 0.0567], ["Si", 0.5003, 0.8333, 0.0566], ["Si", 0.5012, 0.3335, 0.0566], ["Si", 0.6675, 0.667, 0.0566], ["Si", 0.8334, 0.0001, 0.0567], ["Si", 0.6674, 0.1671, 0.0564], ["Si", 0.8332, 0.4999, 0.0563], ["Si", 0.9997, 0.8323, 0.0563], ["Si", 0.9997, 0.3329, 0.0563], ["C", 0.1667, 0.5, 0.071], ["C", 0.3333, 0.8333, 0.071], ["C", 0.1667, 1.0, 0.071], ["C", 0.3333, 0.3333, 0.071], ["C", 0.5, 0.6667, 0.071], ["C", 0.5, 0.1667, 0.071], ["C", 0.6667, 0.5, 0.071], ["C", 0.8333, 0.8333, 0.071], ["C", 0.6667, 1.0, 0.071], ["C", 0.8333, 0.3333, 0.071], ["C", 0.0, 0.6667, 0.071], ["C", 0.0, 0.1667, 0.071], ["Si", 0.1667, 0.5, 0.1138], ["Si", 0.3333, 0.8333, 0.1138], ["Si", 0.1667, 1.0, 0.1138], ["Si", 0.3333, 0.3333, 0.1138], ["Si", 0.5, 0.6667, 0.1138], ["Si", 0.5, 0.1667, 0.1138], ["Si", 0.6667, 0.5, 0.1138], ["Si", 0.8333, 0.8333, 0.1138], ["Si", 0.6667, 1.0, 0.1138], ["Si", 0.8333, 0.3333, 0.1138], ["Si", 0.0, 0.6667, 0.1138], ["Si", 0.0, 0.1667, 0.1138], ["C", 0.1667, 0.6667, 0.128], ["C", 0.3333, 0.0, 0.128], ["C", 0.1667, 0.1667, 0.128], ["C", 0.3333, 0.5, 0.128], ["C", 0.5, 0.8333, 0.128], ["C", 0.5, 0.3333, 0.128], ["C", 0.6667, 0.6667, 0.128], ["C", 0.8333, 0.0, 0.128], ["C", 0.6667, 0.1667, 0.128], ["C", 0.8333, 0.5, 0.128], ["C", 0.0, 0.8333, 0.128], ["C", 0.0, 0.3333, 0.128], ["Si", 0.1667, 0.6667, 0.1707], ["Si", 0.3333, 0.0, 0.1707], ["Si", 0.1667, 0.1667, 0.1707], ["Si", 0.3333, 0.5, 0.1707], ["Si", 0.5, 0.8333, 0.1707], ["Si", 0.5, 0.3333, 0.1707], ["Si", 0.6667, 0.6667, 0.1707], ["Si", 0.8333, 0.0, 0.1707], ["Si", 0.6667, 0.1667, 0.1707], ["Si", 0.8333, 0.5, 0.1707], ["Si", 0.0, 0.8333, 0.1707], ["Si", 0.0, 0.3333, 0.1707], ["C", 1.0, 0.5, 0.1847], ["C", 0.1667, 0.8333, 0.1847], ["C", 0.0, 0.0, 0.1847], ["C", 0.1667, 0.3333, 0.1847], ["C", 0.3333, 0.6667, 0.1847], ["C", 0.3333, 0.1667, 0.1847], ["C", 0.5, 0.5, 0.1847], ["C", 0.6667, 0.8333, 0.1847], ["C", 0.5, 1.0, 0.1847], ["C", 0.6667, 0.3333, 0.1847], ["C", 0.8333, 0.6667, 0.1847], ["C", 0.8333, 0.1667, 0.1847], ["Si", 1.0, 0.5, 0.2275], ["Si", 0.1667, 0.8333, 0.2275], ["Si", 0.0, 0.0, 0.2275], ["Si", 0.1667, 0.3333, 0.2275], ["Si", 0.3333, 0.6667, 0.2275], ["Si", 0.3333, 0.1667, 0.2275], ["Si", 0.5, 0.5, 0.2275], ["Si", 0.6667, 0.8333, 0.2275], ["Si", 0.5, 1.0, 0.2275], ["Si", 0.6667, 0.3333, 0.2275], ["Si", 0.8333, 0.6667, 0.2275], ["Si", 0.8333, 0.1667, 0.2275], ["C", 0.1667, 0.6667, 0.2418], ["C", 0.3333, 0.0, 0.2418], ["C", 0.1667, 0.1667, 0.2418], ["C", 0.3333, 0.5, 0.2418], ["C", 0.5, 0.8333, 0.2418], ["C", 0.5, 0.3333, 0.2418], ["C", 0.6667, 0.6667, 0.2418], ["C", 0.8333, 0.0, 0.2418], ["C", 0.6667, 0.1667, 0.2418], ["C", 0.8333, 0.5, 0.2418], ["C", 0.0, 0.8333, 0.2418], ["C", 0.0, 0.3333, 0.2418], ["H", 0.1667, 0.6667, 0.2659], ["H", 0.3333, 0.0, 0.2659], ["H", 0.1667, 0.1667, 0.2659], ["H", 0.3333, 0.5, 0.2659], ["H", 0.5, 0.8333, 0.2659], ["H", 0.5, 0.3333, 0.2659], ["H", 0.6667, 0.6667, 0.2659], ["H", 0.8333, 0.0, 0.2659], ["H", 0.6667, 0.1667, 0.2659], ["H", 0.8333, 0.5, 0.2659], ["H", 0.0, 0.8333, 0.2659], ["H", 0.0, 0.3333, 0.2659], ["N", 0.9985, 0.5061, 0.9601], ["Zr", 0.4712, 0.1888, 0.8077], ["Zr", 0.9231, 0.24, 0.8703], ["O", 0.1653, 0.3372, 0.9625], ["Zr", 0.3465, 0.2442, 0.751], ["O", 0.3229, 0.6699, 0.6574], ["Ga", 0.3331, 0.4295, 0.9053], ["N", 0.3215, 0.6881, 0.7771], ["O", 0.8174, 0.1557, 0.6563], ["O", 0.9366, 0.4015, 0.8419], ["N", 0.4705, 0.9802, 0.828], ["O", 0.5291, 0.2266, 0.7231], ["O", 0.047, 0.163, 0.8936], ["Ga", 0.9594, 0.2851, 0.6804], ["Zr", 0.9185, 0.0531, 0.9299], ["O", 0.8418, 0.8496, 0.9096], ["N", 0.6684, 0.3388, 0.6575], ["N", 0.3631, 0.8485, 0.9047], ["Ga", 0.1514, 0.4885, 0.9449], ["N", 0.8329, 0.1064, 0.8324], ["O", 0.8208, 0.4754, 0.7596], ["Zr", 0.8869, 0.6715, 0.7421], ["N", 0.9802, 0.6579, 0.8867], ["Ga", 0.3327, 0.6728, 0.8909], ["N", 0.9508, 0.993, 0.7826], ["N", 0.209, 0.5438, 0.7146], ["O", 0.7023, 0.5238, 0.7074], ["O", 0.8289, 0.6646, 0.656], ["O", 0.5118, 0.3566, 0.7783], ["Zr", 0.0624, 0.2077, 0.7978], ["O", 0.9812, 0.3334, 0.7746], ["O", 0.5313, 0.1563, 0.8969], ["Ga", 0.3834, 0.7865, 0.8137], ["O", 0.7359, 0.6917, 0.7701], ["N", 0.3805, 0.3921, 0.866], ["O", 0.3318, 0.0461, 0.7717], ["O", 0.1606, 0.8187, 0.6564], ["Zr", 0.8521, 0.3931, 0.7972], ["O", 0.1671, 0.8423, 0.8354], ["Ga", 0.6939, 0.2242, 0.7392], ["O", 0.3272, 0.1785, 0.6577], ["N", 0.24, 0.1622, 0.8073], ["Ga", 0.6596, 0.0551, 0.8101], ["O", 0.8265, 0.3401, 0.9035], ["O", 0.6561, 0.8912, 0.7921], ["O", 0.1791, 0.8367, 0.9632], ["O", 0.0101, 0.6636, 0.7069], ["O", 0.8291, 0.1505, 0.9609], ["O", 0.3376, 0.3361, 0.7082], ["Zr", 0.9603, 0.8327, 0.8754], ["O", 0.1734, 0.9884, 0.8848], ["Zr", 0.1401, 0.134, 0.6866], ["Zr", 0.8481, 0.4988, 0.681], ["Zr", 0.6837, 0.7032, 0.6859], ["N", 0.658, 0.8432, 0.6593], ["Zr", 0.0563, 0.6202, 0.8477], ["O", 0.6373, 0.3859, 0.8329], ["O", 0.506, 0.0007, 0.9621], ["N", 0.1458, 0.3219, 0.6593], ["O", 0.8203, 0.6526, 0.9603], ["O", 0.3232, 0.6683, 0.9627], ["O", 0.5127, 0.5012, 0.9628], ["O", 0.3982, 0.1666, 0.8524], ["Ga", 0.2554, 0.9264, 0.737], ["O", 0.2056, 0.0594, 0.7217], ["O", 0.0037, 0.0078, 0.9639], ["N", 0.552, 0.743, 0.7184], ["Zr", 0.6655, 0.5746, 0.8087], ["Ga", 0.3624, 0.7125, 0.7356], ["Zr", 0.3152, 0.4927, 0.681], ["Ga", 0.8252, 0.9274, 0.8195], ["Zr", 0.5528, 0.3511, 0.8782], ["O", 0.025, 0.21, 0.7124], ["O", 0.0163, 0.9861, 0.8403], ["Ga", 0.3524, 0.5318, 0.7804], ["O", 0.9192, 0.6044, 0.813], ["N", 0.2289, 0.3485, 0.7644], ["Ga", 0.3271, 0.4967, 0.8414], ["O", 0.8528, 0.3372, 0.7091], ["O", 0.0043, 0.488, 0.6555], ["Zr", 0.3543, 0.9686, 0.8704], ["O", 0.4875, 0.6383, 0.9067], ["O", 0.7732, 0.08, 0.9027], ["N", 0.6623, 0.1999, 0.7838], ["N", 0.507, 0.5114, 0.6611], ["Zr", 0.8721, 0.5237, 0.9274], ["O", 0.3332, 0.1595, 0.9655], ["O", 0.7768, 0.7485, 0.8388], ["Zr", 0.6695, 0.1592, 0.929], ["Zr", 0.7325, 0.8794, 0.7496], ["Zr", 0.5135, 0.3258, 0.6845], ["Ga", 0.4879, 0.3151, 0.95], ["Zr", 0.1126, 0.9406, 0.7989], ["O", 0.1243, 0.3065, 0.8401], ["Zr", 0.2065, 0.171, 0.8584], ["O", 0.0065, 0.0024, 0.6563], ["O", 0.4022, 0.3061, 0.9144], ["O", 0.6788, 0.8315, 0.962], ["Zr", 0.6579, 0.6772, 0.9322], ["O", 0.6899, 0.042, 0.7277], ["O", 0.4989, 0.0046, 0.656], ["Ga", 0.098, 0.377, 0.7387], ["O", 0.0848, 0.8132, 0.7605], ["N", 0.6691, 0.3277, 0.9578], ["N", 0.3463, 0.8554, 0.7122], ["N", 0.2855, 0.6509, 0.8472], ["Ga", 0.1917, 0.7173, 0.6862], ["N", 0.4735, 0.5616, 0.812], ["O", 0.683, 0.5218, 0.9068], ["Ga", 0.3338, 0.8431, 0.9453], ["N", 0.188, 0.4822, 0.9041], ["O", 0.8445, 0.8253, 0.719], ["Zr", 0.5693, 0.9334, 0.6891]]}, "definitions": "The barrier for holes is the channel's valence edge less the insulator's, and that for electrons is the insulator's conduction edge less the channel's. By our own rule, the glass's valence edge passes over one filled level for every 20 anions, which in oxides usually puts it 0.2 to 0.7 eV under the highest, and with nitrogen can put it further. Its conduction edge passes over up to as many empty levels that are spread over fewer than ten atoms.", "run_times": ["r²SCAN and HSE06 on the channel's crystal (8 atoms): 8 s on 16 vCPUs (Intel Xeon).", "melt, quench and vibrations of the glass with PET-MAD, 6 runs (110 atoms): 1,210 to 2,549 s each on 4 vCPUs (AMD EPYC, Intel Xeon).", "r²SCAN relaxation of the glass in the DFT code, 6 runs (110 atoms): 257 to 848 s each on 16 vCPUs (Intel Xeon).", "levels of the glass in the DFT code, once with HSE06 and twice with dielectric-dependent PBE0, 6 runs (110 atoms): 378 to 1,066 s each on 16 vCPUs (Intel Xeon).", "melt and quench of the insulator on the channel with PET-MAD, 10 runs (281 atoms): 705 to 1,694 s each on 16 vCPUs (AMD EPYC, Intel Xeon).", "r²SCAN relaxation of the stack in the DFT code, 10 runs (377 atoms): 244 to 441 s each on 16 vCPUs (Intel Xeon)."]}